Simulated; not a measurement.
{"material": "amorphous Ta₀.₈B₀.₂O₂.₃ on Si₃Ge", "family": "amorphous insulators on silicon, germanium and other cubic channels", "design": {"channel": "Si3Ge", "host": "Ta", "guest": "B", "share": 0.2, "nitrogen": 0}, "what": "one periodic stack of amorphous Ta₀.₈B₀.₂O₂.₃ and Si₃Ge(001), with two interfaces", "formula": "Ta27B7Ge24O94Si64", "method": "A stack is periodic, with two abrupt interfaces on Si₃Ge(001), and has no native oxide, interlayer, hydrogen or fixed charge. The insulator has just enough extra anions to take the electrons of the faces' cut bonds. The channel is an unstrained, ordered cell of eight atoms, and not a random alloy. The insulator was melted and quenched between the faces by the learned potential PET-MAD, with every mass set to 25 u, under restraints that keep the channel whole, its back bonds free of anions, the anions apart and the film unpolarised. Then r²SCAN relaxed it for up to about eight steps at one k-point, with the channel's inner planes held, and lined up the two sides by the potentials at their atoms. The insulator's edges are medians over 6 cells of the glass alone, which PET-MAD quenched and r²SCAN relaxed. They are from PBE0 with 1/ε∞ of exact exchange, in one snapshot of PET-MAD's zero-point and 300 K vibrations. The channel's edges are HSE06's at r²SCAN's lattice, with the valence edge raised as spin–orbit coupling raises r²SCAN's. The code is our DFT code, but for the channel's lattice and spin–orbit shift and the glass's ε∞, which are VASP's.", "check_against_measurements": {"summary": "This method failed its check, against internal photoemission from one group on 12 channels and photoemission from seven groups on silicon. Between channels, a change in the insulator's conduction edge over the channel's valence edge was 0.68 eV off (root mean square), where 0.5 was allowed and predicting no change gives 0.70. A change of insulator was 0.69 eV off for electrons, against 0.64, and 0.87 for holes, against 0.92. Without silica, both were about twice as far off as predicting no change. Against internal photoemission, the conduction edges of insulators other than silica lay 0.5 eV too low on silicon, on average, and 0.5 eV too high on germanium. Barriers for holes were 0.7 eV too high on average, and Al₂O₃'s and HfO₂'s on silicon 0.9 to 2.3 eV too high. Nine of the alloy channels weren't compared, SiGe among them. The channel's gap, which the barrier for electrons subtracts, is unchecked, as are the density, the permittivity and the bonds.", "properties": {}}, "caveats": ["The potential feels no long-range field, and it sets where the ions near the interface end up, and so the interface's dipole. Melting eight pairs again in r²SCAN moved their mean barriers by up to 0.7 eV, and the standard errors leave that out.", "A stack has a gap if r²SCAN gives it over 0.3 eV at its one k-point. The others are averaged in, and the mean is unsound if they are the majority.", "By our own rule, a cell is partly crystallised if its cations' strongest Bragg peak is over half a perfect crystal's. Glassy ones have 0.15 to 0.4 of it, and some lie between.", "The hybrid's gaps of these glasses can miss those of real films by about 2 eV either way. Silica's is 9.9 eV against a measured 8.9 (Afanas'ev and Stesmans, 2000)."], "against_photoemission": "This very pair wasn't compared. In the check's Ta₂O₅ on Si, the barrier for holes is 0.53 eV above one group's measured value. This design may miss by another amount.", "this_stack": {"electron_barrier_ev": 0.127, "hole_barrier_ev": 4.805, "r2scan_gap_at_one_k_point_ev": 0.158}, "mean_of_all_stacks": {"electron_barrier_ev": 0.693, "hole_barrier_ev": 4.24, "percent_with_a_gap": 80.0}, "partly_crystallised": false, "strongest_bragg_peak_of_the_cations": 0.291, "mean_atom_of_the_channel_faces": {"bonds_to_insulator_anions": 2.188, "bonds_to_insulator_cations": 0.0, "bonds_along_the_face": 0.0, "share_with_under_four_bonds": 0.0}, "largest_force_left_ev_angstrom": 0.106, "quench_ps": 13.8, "structure_from_learned_potential": {"lattice_angstrom": [[10.99, 0.0, 0.0], [0.0, 10.99, 0.0], [0.0, 0.0, 32.087]], "sites_fractional": [["Si", 0.0133, 0.9717, 0.4321], ["Si", 0.2003, 0.2021, 0.425], ["Si", 0.9669, 0.4681, 0.4268], ["Si", 0.277, 0.7846, 0.4262], ["Si", 0.4833, 0.9878, 0.435], ["Si", 0.7628, 0.2726, 0.4215], ["Si", 0.4923, 0.4998, 0.4304], ["Si", 0.7909, 0.7738, 0.4311], ["Ge", 0.1133, 0.3633, 0.3853], ["Si", 0.375, 0.1244, 0.3888], ["Ge", 0.1284, 0.8702, 0.3815], ["Si", 0.3789, 0.6319, 0.3878], ["Ge", 0.6158, 0.3806, 0.3829], ["Si", 0.8805, 0.1181, 0.3883], ["Ge", 0.627, 0.8723, 0.3923], ["Si", 0.8766, 0.6245, 0.386], ["Si", 0.9915, 0.2422, 0.3414], ["Ge", 0.2541, 0.0031, 0.3416], ["Si", 0.0001, 0.7446, 0.3418], ["Ge", 0.249, 0.501, 0.3453], ["Si", 0.4952, 0.2468, 0.343], ["Ge", 0.748, 0.0008, 0.3449], ["Si", 0.5029, 0.7519, 0.3443], ["Ge", 0.7493, 0.5048, 0.3415], ["Si", 0.1236, 0.1264, 0.2997], ["Si", 0.3764, 0.3736, 0.2997], ["Si", 0.1236, 0.6264, 0.2997], ["Si", 0.3764, 0.8736, 0.2997], ["Si", 0.6236, 0.1264, 0.2997], ["Si", 0.8764, 0.3736, 0.2997], ["Si", 0.6236, 0.6264, 0.2997], ["Si", 0.8764, 0.8736, 0.2997], ["Si", 0.9986, 0.0014, 0.2578], ["Si", 0.2514, 0.2486, 0.2578], ["Si", 0.9986, 0.5014, 0.2578], ["Si", 0.2514, 0.7486, 0.2578], ["Si", 0.4986, 0.0014, 0.2578], ["Si", 0.7514, 0.2486, 0.2578], ["Si", 0.4986, 0.5014, 0.2578], ["Si", 0.7514, 0.7486, 0.2578], ["Ge", 0.1236, 0.3736, 0.215], ["Si", 0.3764, 0.1264, 0.215], ["Ge", 0.1236, 0.8736, 0.215], ["Si", 0.3764, 0.6264, 0.215], ["Ge", 0.6236, 0.3736, 0.215], ["Si", 0.8764, 0.1264, 0.215], ["Ge", 0.6236, 0.8736, 0.215], ["Si", 0.8764, 0.6264, 0.215], ["Si", 0.9986, 0.2486, 0.1713], ["Ge", 0.2514, 0.0014, 0.1713], ["Si", 0.9986, 0.7486, 0.1713], ["Ge", 0.2514, 0.5014, 0.1713], ["Si", 0.4986, 0.2486, 0.1713], ["Ge", 0.7514, 0.0014, 0.1713], ["Si", 0.4986, 0.7486, 0.1713], ["Ge", 0.7514, 0.5014, 0.1713], ["Si", 0.1236, 0.1264, 0.1284], ["Si", 0.3764, 0.3736, 0.1284], ["Si", 0.1236, 0.6264, 0.1284], ["Si", 0.3764, 0.8736, 0.1284], ["Si", 0.6236, 0.1264, 0.1284], ["Si", 0.8764, 0.3736, 0.1284], ["Si", 0.6236, 0.6264, 0.1284], ["Si", 0.8764, 0.8736, 0.1284], ["Si", 0.9966, 0.0036, 0.0838], ["Si", 0.2543, 0.2476, 0.0869], ["Si", 0.0021, 0.4968, 0.0889], ["Si", 0.2568, 0.7497, 0.0841], ["Si", 0.4931, 0.0072, 0.0878], ["Si", 0.754, 0.2462, 0.0834], ["Si", 0.4976, 0.4989, 0.0846], ["Si", 0.747, 0.7578, 0.0873], ["Ge", 0.1192, 0.3664, 0.0455], ["Si", 0.3974, 0.1494, 0.0445], ["Ge", 0.1306, 0.8792, 0.0421], ["Si", 0.3877, 0.6297, 0.0385], ["Ge", 0.6165, 0.3646, 0.0408], ["Si", 0.8786, 0.1285, 0.0358], ["Ge", 0.5998, 0.867, 0.0452], ["Si", 0.8898, 0.6362, 0.051], ["Si", 0.0362, 0.2323, 0.9933], ["Ge", 0.2532, 0.0333, 0.0051], ["Si", 0.0236, 0.7286, 0.0037], ["Ge", 0.2262, 0.5158, 0.0043], ["Si", 0.549, 0.2537, 0.9786], ["Ge", 0.7147, 0.01, 0.0002], ["Si", 0.5236, 0.6757, 0.982], ["Ge", 0.7471, 0.5243, 0.0122], ["O", 0.199, 0.3715, 0.7188], ["O", 0.6935, 0.8693, 0.7484], ["O", 0.0241, 0.3398, 0.5343], ["O", 0.5915, 0.5584, 0.4617], ["Ta", 0.5268, 0.4609, 0.6771], ["O", 0.5017, 0.8017, 0.9566], ["O", 0.7947, 0.3132, 0.7801], ["O", 0.583, 0.1348, 0.5708], ["B", 0.9523, 0.3458, 0.6137], ["O", 0.5287, 0.0466, 0.4812], ["O", 0.3185, 0.9755, 0.9567], ["O", 0.0643, 0.9082, 0.4772], ["O", 0.7873, 0.4833, 0.9581], ["O", 0.0854, 0.1531, 0.728], ["Ta", 0.0679, 0.0113, 0.6937], ["O", 0.1194, 0.6292, 0.987], ["O", 0.9517, 0.4484, 0.6368], ["Ta", 0.7035, 0.5759, 0.5073], ["Ta", 0.9213, 0.9421, 0.8248], ["Ta", 0.836, 0.8089, 0.9214], ["Ta", 0.6876, 0.3858, 0.8268], ["O", 0.7754, 0.7109, 0.4768], ["Ta", 0.1341, 0.3869, 0.9103], ["O", 0.8725, 0.5161, 0.5294], ["Ta", 0.5825, 0.1639, 0.6275], ["O", 0.5558, 0.382, 0.7887], ["O", 0.6713, 0.402, 0.7051], ["O", 0.7003, 0.7228, 0.8286], ["O", 0.0194, 0.8984, 0.7267], ["O", 0.9131, 0.7849, 0.8015], ["O", 0.7111, 0.6887, 0.915], ["O", 0.7276, 0.8442, 0.6604], ["O", 0.5341, 0.7088, 0.7588], ["Ta", 0.0552, 0.5588, 0.526], ["O", 0.0924, 0.9459, 0.8275], ["Ta", 0.8402, 0.3299, 0.5366], ["O", 0.9488, 0.7707, 0.9619], ["O", 0.0243, 0.3094, 0.9489], ["O", 0.2338, 0.7575, 0.8183], ["Ta", 0.4093, 0.8958, 0.9177], ["O", 0.2354, 0.4487, 0.9538], ["O", 0.7505, 0.5285, 0.7901], ["B", 0.0445, 0.5292, 0.6273], ["O", 0.1429, 0.5526, 0.8819], ["O", 0.0635, 0.3113, 0.7891], ["Ta", 0.3104, 0.3585, 0.5067], ["O", 0.5976, 0.3414, 0.9378], ["O", 0.845, 0.3093, 0.5948], ["O", 0.859, 0.3716, 0.4459], ["O", 0.3707, 0.4908, 0.8852], ["O", 0.6839, 0.3893, 0.5223], ["O", 0.0301, 0.5253, 0.4679], ["O", 0.4655, 0.0801, 0.657], ["O", 0.0576, 0.7275, 0.5197], ["Ta", 0.5974, 0.0853, 0.8503], ["O", 0.9192, 0.691, 0.8793], ["Ta", 0.8642, 0.6353, 0.8296], ["O", 0.4752, 0.2045, 0.8669], ["O", 0.5236, 0.5666, 0.946], ["O", 0.1041, 0.0966, 0.4362], ["B", 0.8369, 0.1021, 0.6717], ["Ta", 0.4335, 0.3309, 0.9026], ["O", 0.0645, 0.5593, 0.587], ["O", 0.3405, 0.1433, 0.726], ["O", 0.3174, 0.9714, 0.8705], ["O", 0.6628, 0.228, 0.4564], ["B", 0.1077, 0.2986, 0.565], ["O", 0.5752, 0.6162, 0.6702], ["O", 0.4129, 0.2502, 0.9559], ["O", 0.3762, 0.886, 0.4433], ["Ta", 0.9245, 0.2277, 0.7561], ["O", 0.1343, 0.1262, 0.9832], ["Ta", 0.7955, 0.4783, 0.7346], ["O", 0.7587, 0.9277, 0.9534], ["Ta", 0.2427, 0.5142, 0.6942], ["B", 0.4475, 0.3944, 0.7693], ["O", 0.7295, 0.9631, 0.8304], ["Ta", 0.6542, 0.7667, 0.6997], ["Ta", 0.2863, 0.6209, 0.8633], ["O", 0.3609, 0.4806, 0.6543], ["O", 0.2253, 0.284, 0.5558], ["O", 0.2572, 0.286, 0.8931], ["O", 0.6607, 0.6626, 0.0007], ["O", 0.3346, 0.7458, 0.8996], ["O", 0.2271, 0.9615, 0.674], ["O", 0.2198, 0.5029, 0.5208], ["O", 0.5297, 0.0308, 0.8023], ["O", 0.5506, 0.9758, 0.8939], ["O", 0.9329, 0.3865, 0.722], ["Ta", 0.6712, 0.5163, 0.9177], ["O", 0.322, 0.9011, 0.7559], ["O", 0.2025, 0.7409, 0.4677], ["Ta", 0.2324, 0.2323, 0.7607], ["O", 0.5543, 0.3301, 0.6361], ["O", 0.7824, 0.6341, 0.7134], ["O", 0.5735, 0.4271, 0.871], ["O", 0.0607, 0.2867, 0.6049], ["O", 0.1172, 0.5692, 0.6594], ["O", 0.8825, 0.8889, 0.4336], ["O", 0.8423, 0.1466, 0.7113], ["Ta", 0.6171, 0.844, 0.8001], ["O", 0.4383, 0.4494, 0.7299], ["O", 0.3624, 0.5744, 0.8088], ["O", 0.9019, 0.9284, 0.883], ["O", 0.9386, 0.0475, 0.6551], ["O", 0.7073, 0.2234, 0.847], ["O", 0.491, 0.8622, 0.6945], ["O", 0.6219, 0.1258, 0.9756], ["O", 0.2418, 0.1063, 0.7995], ["O", 0.4483, 0.8243, 0.8191], ["O", 0.6244, 0.6424, 0.5475], ["B", 0.1076, 0.7982, 0.4879], ["O", 0.7818, 0.1757, 0.5228], ["Ta", 0.2626, 0.9399, 0.818], ["Ta", 0.3704, 0.7134, 0.7751], ["Ta", 0.3761, 0.9818, 0.7029], ["O", 0.0314, 0.3577, 0.8606], ["O", 0.735, 0.1222, 0.6479], ["O", 0.9161, 0.0913, 0.7933], ["O", 0.229, 0.2559, 0.4718], ["B", 0.0265, 0.3967, 0.8209], ["O", 0.7817, 0.4939, 0.8658], ["Ta", 0.6006, 0.1823, 0.5091], ["O", 0.3475, 0.3369, 0.785], ["O", 0.4614, 0.28, 0.5188], ["O", 0.2791, 0.6501, 0.7276], ["O", 0.9826, 0.5104, 0.8103], ["O", 0.3895, 0.4358, 0.4599]]}, "structure_after_r2scan": {"lattice_angstrom": [[10.99, 0.0, 0.0], [0.0, 10.99, 0.0], [0.0, 0.0, 32.087]], "sites_fractional": [["Si", 0.0122, 0.974, 0.4312], ["Si", 0.2011, 0.2, 0.4247], ["Si", 0.9661, 0.4632, 0.428], ["Si", 0.2738, 0.7807, 0.425], ["Si", 0.4781, 0.9805, 0.4321], ["Si", 0.7611, 0.2701, 0.4224], ["Si", 0.4962, 0.5058, 0.4315], ["Si", 0.7914, 0.7761, 0.4308], ["Ge", 0.1119, 0.3607, 0.3855], ["Si", 0.375, 0.1248, 0.3888], ["Ge", 0.127, 0.87, 0.3812], ["Si", 0.3781, 0.6296, 0.3878], ["Ge", 0.6173, 0.3839, 0.3844], ["Si", 0.8811, 0.1187, 0.3892], ["Ge", 0.6261, 0.8695, 0.3917], ["Si", 0.8764, 0.6227, 0.3875], ["Si", 0.99, 0.2416, 0.3411], ["Ge", 0.2541, 0.0033, 0.3412], ["Si", 0.9993, 0.7428, 0.3417], ["Ge", 0.2483, 0.4994, 0.345], ["Si", 0.4966, 0.248, 0.3433], ["Ge", 0.7483, 0.001, 0.3447], ["Si", 0.5018, 0.7502, 0.3438], ["Ge", 0.7502, 0.5059, 0.3416], ["Si", 0.1236, 0.1264, 0.2997], ["Si", 0.3764, 0.3736, 0.2997], ["Si", 0.1236, 0.6264, 0.2997], ["Si", 0.3764, 0.8736, 0.2997], ["Si", 0.6236, 0.1264, 0.2997], ["Si", 0.8764, 0.3736, 0.2997], ["Si", 0.6236, 0.6264, 0.2997], ["Si", 0.8764, 0.8736, 0.2997], ["Si", 0.9986, 0.0014, 0.2578], ["Si", 0.2514, 0.2486, 0.2578], ["Si", 0.9986, 0.5014, 0.2578], ["Si", 0.2514, 0.7486, 0.2578], ["Si", 0.4986, 0.0014, 0.2578], ["Si", 0.7514, 0.2486, 0.2578], ["Si", 0.4986, 0.5014, 0.2578], ["Si", 0.7514, 0.7486, 0.2578], ["Ge", 0.1236, 0.3736, 0.215], ["Si", 0.3764, 0.1264, 0.215], ["Ge", 0.1236, 0.8736, 0.215], ["Si", 0.3764, 0.6264, 0.215], ["Ge", 0.6236, 0.3736, 0.215], ["Si", 0.8764, 0.1264, 0.215], ["Ge", 0.6236, 0.8736, 0.215], ["Si", 0.8764, 0.6264, 0.215], ["Si", 0.9986, 0.2486, 0.1713], ["Ge", 0.2514, 0.0014, 0.1713], ["Si", 0.9986, 0.7486, 0.1713], ["Ge", 0.2514, 0.5014, 0.1713], ["Si", 0.4986, 0.2486, 0.1713], ["Ge", 0.7514, 0.0014, 0.1713], ["Si", 0.4986, 0.7486, 0.1713], ["Ge", 0.7514, 0.5014, 0.1713], ["Si", 0.1236, 0.1264, 0.1284], ["Si", 0.3764, 0.3736, 0.1284], ["Si", 0.1236, 0.6264, 0.1284], ["Si", 0.3764, 0.8736, 0.1284], ["Si", 0.6236, 0.1264, 0.1284], ["Si", 0.8764, 0.3736, 0.1284], ["Si", 0.6236, 0.6264, 0.1284], ["Si", 0.8764, 0.8736, 0.1284], ["Si", 0.9964, 0.0029, 0.0842], ["Si", 0.2554, 0.247, 0.0866], ["Si", 0.0031, 0.4955, 0.0894], ["Si", 0.2559, 0.7488, 0.0844], ["Si", 0.4967, 0.0047, 0.0876], ["Si", 0.7528, 0.2465, 0.0839], ["Si", 0.4985, 0.4978, 0.0852], ["Si", 0.7465, 0.7573, 0.0871], ["Ge", 0.117, 0.3634, 0.0456], ["Si", 0.3956, 0.1427, 0.0432], ["Ge", 0.1269, 0.8762, 0.0423], ["Si", 0.3849, 0.625, 0.0395], ["Ge", 0.6168, 0.3654, 0.041], ["Si", 0.8754, 0.1255, 0.0365], ["Ge", 0.5966, 0.8611, 0.0441], ["Si", 0.8903, 0.6338, 0.0516], ["Si", 0.0319, 0.2266, 0.9956], ["Ge", 0.2484, 0.0275, 0.0058], ["Si", 0.0227, 0.7239, 0.0046], ["Ge", 0.2247, 0.5111, 0.0051], ["Si", 0.5284, 0.2405, 0.9853], ["Ge", 0.7104, 0.0087, 0.0022], ["Si", 0.5274, 0.6823, 0.9881], ["Ge", 0.7505, 0.5198, 0.0131], ["O", 0.1925, 0.357, 0.7177], ["O", 0.6837, 0.8541, 0.747], ["O", 0.0252, 0.3442, 0.5317], ["O", 0.59, 0.5713, 0.4633], ["Ta", 0.518, 0.4443, 0.6765], ["O", 0.4975, 0.7984, 0.9572], ["O", 0.7867, 0.3001, 0.7793], ["O", 0.5786, 0.119, 0.57], ["B", 0.9435, 0.3427, 0.608], ["O", 0.5252, 0.0339, 0.4793], ["O", 0.3101, 0.9673, 0.9562], ["O", 0.0587, 0.9059, 0.477], ["O", 0.7782, 0.4717, 0.958], ["O", 0.0791, 0.1403, 0.727], ["Ta", 0.0596, 0.9971, 0.6934], ["O", 0.1214, 0.6279, 0.9876], ["O", 0.9425, 0.4408, 0.6342], ["Ta", 0.7055, 0.5875, 0.5084], ["Ta", 0.9135, 0.929, 0.8252], ["Ta", 0.8277, 0.8007, 0.9238], ["Ta", 0.6808, 0.3747, 0.8279], ["O", 0.7758, 0.7223, 0.478], ["Ta", 0.1254, 0.3755, 0.9116], ["O", 0.8753, 0.5223, 0.5277], ["Ta", 0.5763, 0.146, 0.6262], ["O", 0.5465, 0.3721, 0.7905], ["O", 0.6621, 0.3896, 0.7061], ["O", 0.6933, 0.7094, 0.8286], ["O", 0.0103, 0.8899, 0.7285], ["O", 0.9051, 0.7728, 0.8023], ["O", 0.7057, 0.6807, 0.9155], ["O", 0.7178, 0.832, 0.6604], ["O", 0.526, 0.6927, 0.7588], ["Ta", 0.0579, 0.5585, 0.5254], ["O", 0.0853, 0.9318, 0.8282], ["Ta", 0.8388, 0.333, 0.5273], ["O", 0.9466, 0.7641, 0.9624], ["O", 0.0153, 0.3003, 0.9503], ["O", 0.2299, 0.7459, 0.8183], ["Ta", 0.4043, 0.8864, 0.9187], ["O", 0.225, 0.4403, 0.9541], ["O", 0.744, 0.5148, 0.7899], ["B", 0.0357, 0.5215, 0.6261], ["O", 0.1391, 0.5407, 0.8816], ["O", 0.0568, 0.2981, 0.7886], ["Ta", 0.3134, 0.3581, 0.5065], ["O", 0.5748, 0.3391, 0.9424], ["O", 0.8414, 0.3119, 0.5865], ["O", 0.8604, 0.3628, 0.4516], ["O", 0.3712, 0.4837, 0.889], ["O", 0.6859, 0.4019, 0.5194], ["O", 0.0348, 0.5234, 0.4675], ["O", 0.4614, 0.0595, 0.6567], ["O", 0.06, 0.7277, 0.5204], ["Ta", 0.5889, 0.0736, 0.8498], ["O", 0.9142, 0.6782, 0.8801], ["Ta", 0.8579, 0.6209, 0.8315], ["O", 0.4697, 0.1908, 0.8681], ["O", 0.5227, 0.5692, 0.9514], ["O", 0.1099, 0.0935, 0.439], ["B", 0.8313, 0.0871, 0.6707], ["Ta", 0.4253, 0.3165, 0.9048], ["O", 0.0625, 0.5563, 0.5871], ["O", 0.334, 0.1276, 0.725], ["O", 0.3122, 0.9596, 0.8693], ["O", 0.6558, 0.2215, 0.4552], ["B", 0.1054, 0.2979, 0.5624], ["O", 0.5676, 0.5996, 0.6697], ["O", 0.3991, 0.2333, 0.9565], ["O", 0.3721, 0.8814, 0.4429], ["Ta", 0.9174, 0.2147, 0.756], ["O", 0.1324, 0.1238, 0.984], ["Ta", 0.7885, 0.4647, 0.7346], ["O", 0.7541, 0.9216, 0.9547], ["Ta", 0.2311, 0.5022, 0.6934], ["B", 0.4405, 0.3813, 0.7697], ["O", 0.7226, 0.9508, 0.8282], ["Ta", 0.6452, 0.7508, 0.6988], ["Ta", 0.2834, 0.6084, 0.865], ["O", 0.3522, 0.47, 0.6549], ["O", 0.224, 0.2819, 0.5549], ["O", 0.2492, 0.2763, 0.8937], ["O", 0.6697, 0.6603, 0.001], ["O", 0.3277, 0.7366, 0.9004], ["O", 0.2185, 0.9427, 0.6742], ["O", 0.223, 0.5024, 0.5217], ["O", 0.5194, 0.0161, 0.8023], ["O", 0.5466, 0.9629, 0.8929], ["O", 0.9254, 0.3727, 0.7216], ["Ta", 0.6561, 0.5077, 0.9209], ["O", 0.3172, 0.8882, 0.7558], ["O", 0.1987, 0.7383, 0.4667], ["Ta", 0.2261, 0.218, 0.759], ["O", 0.5458, 0.3114, 0.6369], ["O", 0.7735, 0.6207, 0.713], ["O", 0.5708, 0.4115, 0.8733], ["O", 0.0537, 0.2835, 0.6016], ["O", 0.1047, 0.5592, 0.6601], ["O", 0.8784, 0.8942, 0.4331], ["O", 0.839, 0.1311, 0.7107], ["Ta", 0.611, 0.8296, 0.7996], ["O", 0.4333, 0.4335, 0.73], ["O", 0.356, 0.5609, 0.8098], ["O", 0.8927, 0.9161, 0.8828], ["O", 0.931, 0.0286, 0.6545], ["O", 0.7012, 0.2112, 0.8464], ["O", 0.479, 0.8403, 0.6933], ["O", 0.6171, 0.1231, 0.9766], ["O", 0.2315, 0.0938, 0.7984], ["O", 0.445, 0.8067, 0.819], ["O", 0.6318, 0.649, 0.5508], ["B", 0.1049, 0.7971, 0.487], ["O", 0.7724, 0.1763, 0.5204], ["Ta", 0.2544, 0.9275, 0.8179], ["Ta", 0.3626, 0.6984, 0.7753], ["Ta", 0.3686, 0.9647, 0.7011], ["O", 0.0256, 0.3447, 0.8604], ["O", 0.7294, 0.1103, 0.6477], ["O", 0.9108, 0.0804, 0.7934], ["O", 0.2309, 0.2606, 0.4708], ["B", 0.0208, 0.3835, 0.8208], ["O", 0.773, 0.4848, 0.8656], ["Ta", 0.5951, 0.1673, 0.507], ["O", 0.34, 0.3224, 0.7845], ["O", 0.4627, 0.2707, 0.5187], ["O", 0.2695, 0.634, 0.7283], ["O", 0.9757, 0.4972, 0.81], ["O", 0.3978, 0.4363, 0.4617]]}, "definitions": "The barrier for holes is the channel's valence edge less the insulator's, and that for electrons is the insulator's conduction edge less the channel's. By our own rule, the glass's valence edge passes over one filled level for every 20 anions, which in oxides usually puts it 0.2 to 0.7 eV under the highest, and with nitrogen can put it further. Its conduction edge passes over up to as many empty levels that are spread over fewer than ten atoms.", "run_times": ["r²SCAN and HSE06 on the channel's crystal in our DFT code (8 atoms): 120 s on 16 vCPUs (Intel Xeon).", "melt, quench and vibrations of the glass with PET-MAD, 6 runs (99 atoms): 1,955 to 2,280 s each on 4 vCPUs (AMD EPYC).", "r²SCAN relaxation of the glass in our DFT code, 6 runs (99 atoms): 195 to 463 s each on 16 vCPUs (AMD EPYC).", "levels of the glass in our DFT code, once with HSE06 and twice with dielectric-dependent PBE0, 6 runs (99 atoms): 195 to 840 s each on 16 vCPUs (AMD EPYC, Intel Xeon).", "melt and quench of the insulator on the channel with PET-MAD, 10 runs (216 atoms): 594 to 1,890 s each on 16 vCPUs (AMD EPYC, Intel Xeon).", "r²SCAN relaxation of the stack in our DFT code, 10 runs (216 atoms): 143 to 432 s each on 16 vCPUs (AMD EPYC, Intel Xeon)."]}